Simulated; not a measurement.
{"formula": "BaBeAsH", "space_group": "P4/nmm", "property": "band gap", "method": {"name": "HSE06, without phonons or spin–orbit coupling, but for the values that name the coupling", "program": "dft", "known_error": "In our tests on 150 semiconductors to which it gave 1 to 4 eV, HSE06 missed the measured gap by 0.3 eV on average, and was up to about 1 eV too narrow in ionic ones."}, "notes": ["The change that spin–orbit coupling makes to the gap is from HSE06 made self-consistent with it.", "In our tests on 16 gaps under 4 eV, HSE06 with the coupling was 0.2 eV narrower than measured on average, and it can be 1 eV narrower in an ionic crystal."], "values": {"band_gap_eV": 1.52, "gap_type": "indirect, but nearly direct", "valence_top_at": "Γ", "conduction_bottom_at": "Z", "least_direct_gap_eV": 1.54, "least_direct_gap_at": "Z", "band_gap_with_spin_orbit_eV": 1.4, "least_direct_gap_with_spin_orbit_eV": 1.42}, "structure": {"origin_choice": 2, "cell": {"a": 4.024, "c": 9.548}, "sites": [["Ba", "2c", 0.25, 0.25, 0.3267], ["Be", "2a", 0.75, 0.25, 0], ["As", "2c", 0.25, 0.25, 0.867], ["H", "2b", 0.75, 0.25, 0.5]], "relaxed_in": "r²SCAN", "starting_structure": "a calculated one, made by putting other elements into a structure from the Materials Project or the Crystallography Open Database and relaxing it with the learned potential PET-OMat"}, "ground_state": {"method": "r²SCAN", "program": "dft", "energy_above_hull_meV_per_atom": 102, "band_gap_eV": 1.24, "magnetic_order": "none"}, "notes_on_the_results": {"notes": ["The remaining notes are on the crystal's structure and ground state.", "The crystal lies 102 meV per atom above another structure of this formula, one from our own calculations in space group P3m1."]}, "run_times": {"this_property": ["HSE06 single point with band energies (8 atoms, 147 k-points, bands at 3 k-points): 18 s on 16 vCPUs (Intel Xeon).", "r²SCAN+SOC single point with band energies (8 atoms, 36 k-points, with a search for the band edges over many further k-points): 6 s on 16 vCPUs (Intel Xeon).", "HSE06+SOC single point with band energies (8 atoms, 147 k-points, bands at 1 k-point): 1.8 min on 16 vCPUs (Intel Xeon).", "Together these used 35 vCPU-minutes."]}}